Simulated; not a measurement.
{"formula": "Rb2AgAs3Se6", "space_group": "P2_1/c", "property": "point defect", "of": {"defect": "Ba on Rb's site", "site": ["Rb", "4e", 0.2763, 0.6299, 0.6104]}, "method": {"name": "r²SCAN+rVV10 supercell at one k-point, searched from several starting structures in PBEsol, corrected for its size, and set against HSE06's band edges", "program": "VASP 6.6.1, with our DFT code for the band edges and the permittivity, and pydefect 0.10.1 for the correction"}, "notes": ["Charges from +1 to −1 were calculated, in a supercell of 96 atoms whose images lie 14.9 Å apart. There, at one mean-value k-point, away from Γ, VASP relaxed twelve defect structures with PBEsol, and then, with r²SCAN+rVV10, the best at each charge that the defect held. A relaxation stops, often at its first step in the second functional, once it is predicted to gain under 4 meV more in the first or 8 meV in the second, and that gain is counted. One that runs out of steps may have up to 50 meV left. The size correction (after Kumagai and Oba) uses a static permittivity of 8.1 to 10.9 by axis. Of two sites it is on the one that is lowest at a charge of +1, by 0.06 eV in PBEsol. Its other charges were started only there, and on another site its levels may differ.", "Only the nearest neighbours are listed, so longer bonds may be left out.", "The remaining notes are on the crystal's structure and ground state.", "r²SCAN+rVV10 puts Cu's and Ag's filled d levels too high, so such a compound's gap is typically 0.6 to 1.1 eV too narrow, and can close."], "caution": "Some of these results are doubtful; see the notes after them.", "values": {"host_band_gap_eV": 2.14, "stable_charges": [1, 0], "further_charges_may_be_stable": true, "transition_levels": [{"charges": "+1/0", "above_valence_band_eV": null, "below_conduction_band_eV": null}], "formation_energy_with_fermi_level_at_valence_band_top_eV": {"+1": -0.38, "0": null}, "formation_energy_with_fermi_level_in_mid_gap_eV": 0.69, "growth_for_these_energies": {"favours_the_defect": "most", "chemical_potentials_from_elements_at_0_K_eV": {"Ba": -4.84, "Rb": -2.44}, "in_equilibrium_with": ["elemental As", "solid RbAg₂As₃Se₆ from the Materials Project", "solid Ag₂Se from the Materials Project", "solid Ba₂As₂Se₅ from the Materials Project"]}, "unpaired_electrons": {"+1": 0, "0": 1}}, "structure": {"cell": {"a": 12.712, "b": 7.702, "c": 18.233, "beta": 128.44}, "sites": [["Rb", "4e", 0.0799, 0.1105, 0.2328], ["Rb", "4e", 0.2763, 0.6299, 0.6104], ["Ag", "4e", 0.0285, 0.0057, 0.425], ["As", "4e", 0.2811, 0.0905, 0.6541], ["As", "4e", 0.3399, 0.5442, 0.3684], ["As", "4e", 0.3898, 0.1613, 0.5065], ["Se", "4e", 0.0858, 0.2358, 0.0505], ["Se", "4e", 0.1578, 0.6783, 0.231], ["Se", "4e", 0.2241, 0.1051, 0.9182], ["Se", "4e", 0.2531, 0.5832, 0.9567], ["Se", "4e", 0.3855, 0.2113, 0.8086], ["Se", "4e", 0.4567, 0.2354, 0.6606]], "relaxed_in": "r²SCAN+rVV10", "starting_structure": "a measured one from the Crystallography Open Database"}, "ground_state": {"method": "r²SCAN+rVV10", "program": "our DFT code", "energy_above_hull_meV_per_atom": 0, "magnetic_order": "none"}, "notes_on_the_results": {"notes": ["Aligned by the mean electrostatic potential, HSE06's valence-band top lies 0.30 eV below r²SCAN+rVV10's, and its conduction-band bottom 0.27 eV above r²SCAN+rVV10's, whose gap is 1.57 eV with the supercell's settings. Unless it is said below, a deep level stays put while those edges move, so its depth changes by that edge's shift.", "It isn't known whether the defect can turn negative.", "At a charge of +1, it has 8 Se at 3.34 to 3.63 Å, 1 As at 3.55 Å and 1 Ag at 3.96 Å, where Rb had 8 Se at 3.42 to 3.70 Å, 1 As at 3.63 Å and 1 Ag at 4.06 Å. At a charge of 0 the defect has the localised electron. 32% of its orbital is on one As, with 30% in all on two Se nearby. The As's 3 bonds to Se, of 2.38 to 2.42 Å, change by between −0.01 and +0.39 Å.", "The following capture's numbers are only for information, and aren't settled, since the energy of one of its two charges isn't. At a charge of 0 the defect can capture a hole from the valence-band top, which frees 1.72 eV. The atoms then move, by 5.7 amu^½ Å in mass-weighted distance, and give 0.62 eV to phonons, so the emission peaks at 1.10 eV. Of that relaxation, 0.06 eV is the correction for the cell's size, mostly for the ions' polarisation beyond it. The motion and its forces are only those within the cell. By the forces that set off that motion, the phonons' mean energy is 16 meV, and so the Huang–Rhys factor is 39. That makes the band 0.23 eV wide at half its height in the cold, and 0.43 eV at 300 K. The two states' parabolas cross 0.49 eV up, which is the classical barrier to capture without light. Any error in HSE06's gap passes into these energies.", "At a charge of −1 the extra electrons spread widely from each of the search's usual starting structures that settled in PBEsol, whose conduction band lies too low. So four distorted starting structures were relaxed again at a k-point where that band lies 0.07 eV higher. None gave a settled structure with those electrons localised in the gap. A DX centre isn't ruled out.", "These further numbers aren't settled. A state at a charge of −1 isn't counted, since this method can't put a further, loosely held electron on the same footing as the trapped first one. If it is counted, then by r²SCAN+rVV10's own states, at +1 and −1, without the trapped one, (+1/−1) lies 0.15 eV below the conduction-band bottom. A carrier in a wide orbital is counted from its band edge there, and moves with it from r²SCAN to HSE06. The energy of so spread an electron depends on the cell. At its one k-point, the perfect crystal's lowest empty level lies 0.05 eV above the conduction-band bottom.", "At a charge of 0 the electron is loosely trapped. In our tests such ones came out up to 1.1 eV deeper than in HSE06, so that charge's energy and levels aren't settled.", "These numbers aren't settled, and are only for information. With the Fermi level at the valence-band top, the formation energy came out at 1.34 eV at a charge of 0. A localised carrier's energy is from an orbital of the distorted cell without it, and moves with its band edge from r²SCAN to HSE06. Counted from the valence-band top, the runs put the level (+1/0) at 1.72 eV.", "With the Fermi level less than 0.38 eV above the valence-band top its energy is below zero, so it would form until it had pushed the Fermi level back."], "on_the_method": {"known_error": "Twenty donors' levels were 0.15 eV from measured ones on average, but the seven deeper than 0.1 eV were 0.4 off and the worst 1.4; formation energies were 0.5 eV off for Schottky and Frenkel pairs, nearly all in halides, and a like calculation of neutral oxygen vacancies was 0.8 eV off."}}, "run_times": {"this_property": ["Our DFT code, r²SCAN single point, 2 runs (48 atoms): 16 s (12 k-points) and 36 s (32 k-points) on 16 vCPUs (Intel Xeon).", "Our DFT code, r²SCAN single point with band energies, 4 runs (48 atoms): from 36 s (18 k-points, bands at 4 k-points) to 1.9 min (12 k-points, bands at 43 k-points) on 16 vCPUs, summing to 4.4 min.", "Our DFT code, HSE06 single point with band energies (48 atoms, 4 k-points, bands at 3 k-points): 3.0 h on 32 vCPUs (Intel Xeon).", "Our DFT code, r²SCAN DFPT Γ-point phonons, permittivity and Born charges with their ground state (48 atoms, 12 k-points, further k-points of its own for the field's response): 9.8 min on 16 vCPUs (Intel Xeon).", "pydefect, finite-size charge corrections, 14 runs: 2 to 4 s each on 4 vCPUs, summing to 34 s.", "Its runs, timed or not, include those on the perfect crystal, and any on an element, but not those behind its hull of competing phases."]}}